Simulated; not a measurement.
{"formula": "Rb2GdYSe4", "space_group": "P-3m1", "property": "magnetic ground state among collinear orders", "method": {"name": "r²SCAN+rVV10", "program": "dft", "known_error": "On compounds whose moments are Gd's in our tests, it told rightly whether a magnet has a net moment or is an antiferromagnet in 74 of 88, and gave a net moment to 14 of the 68 antiferromagnets. Its competing phases and elements may have used any of our builds. Put on one zero, their energies agreed within 0.13 meV per atom in nine of ten, but about one magnetic run in fifty ended in another state."}, "notes": ["The moments are spins alone, and a site's is that within a sphere whose radius is about 0.4 of its atom's shortest bond.", "The gap in r²SCAN+rVV10 is typically 20 to 30% too narrow, by our tests.", "The nearest spins form triangles, whose three spins can't all be opposed. So a non-collinear order, which this search leaves out, may be lower."], "caution": "Some of these results are doubtful; see the notes after them.", "structure": {"cell": {"a": 4.215, "c": 15.823}, "sites": [["Rb", "2d", "1/3", "2/3", 0.2509], ["Gd", "1a", 0, 0, 0], ["Y", "1b", 0, 0, 0.5], ["Se", "2d", "1/3", "2/3", 0.5983], ["Se", "2d", "1/3", "2/3", 0.8999]], "relaxed_in": "r²SCAN+rVV10", "starting_structure": "a calculated one from the Open Quantum Materials Database"}, "values": {"magnetic_order": "antiferromagnetic", "kind_of_order_is_decided_in_this_method": true, "net_moment_μB_per_formula_unit": 0.0, "site_moments_μB": {"Gd": [6.99, -6.99]}, "list_of_orders": [{"order": "the ground state's order (spins opposed in 2/3 of the Gd–Gd pairs at 4.21 Å, 2/3 at 7.30 Å and all at 15.82 Å)", "energy_meV_per_magnetic_atom": -1.8}, {"order": "spins opposed in 2/3 of the Gd–Gd pairs at 4.21 Å, 2/3 at 7.30 Å and none at 15.82 Å", "energy_meV_per_magnetic_atom": -1.8}, {"order": "spins opposed in 2/3 of the Gd–Gd pairs at 4.21 Å, 1/3 at 7.30 Å and all at 15.82 Å", "energy_meV_per_magnetic_atom": -1.7}, {"order": "spins opposed in none of the Gd–Gd pairs at 4.21 Å, none at 7.30 Å and all at 15.82 Å", "energy_meV_per_magnetic_atom": 0.0}, {"order": "parallel spins", "energy_meV_per_magnetic_atom": 0}]}, "ground_state": {"method": "r²SCAN+rVV10", "program": "dft", "energy_above_hull_meV_per_atom": 2}, "notes_on_the_results": {"notes": ["By their coarse meshes of k-points, the list's energies can be several meV off.", "Spins are opposed in 2/3 of the Gd–Gd pairs at 4.21 Å. The spins form alternating (011) layers, 3.6 Å apart.", "This is the lowest state found from five collinear starts. The list's distances and energies, per Gd, are from rougher runs with fewer k-points, on the structure relaxed from parallel spins. With the full k-points, and relaxed only where that promised a gain, this state lies 1.7 meV per Gd below parallel spins. Relaxing this order promised next to no gain, so its structure is the one to which the parallel start relaxed."]}}